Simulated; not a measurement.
{"formula": "Pd2Al", "space_group": "Pnma", "property": "relaxed structure and ground state", "method": {"name": "HSEsol", "program": "dft", "in_general": "The crystal is relaxed with density functional theory in a plane-wave PAW code, using HSEsol, a hybrid of PBEsol with a quarter of exact exchange at short range, with spin. DFT starts from a learned potential's guess (PET-MAD or PET-OMat) where that lies near the starting structure, and from the starting structure too where the guess goes far. A few collinear magnetic orders are tried wherever a moment survives, and the relaxation keeps the starting symmetry unless such an order lowers it. All this is at 0 K, for perfectly ordered crystals, without zero-point energy, spin–orbit coupling, a Hubbard U or long-range dispersion forces. Here r²SCAN relaxes each crystal first and searches its magnetic orders. HSEsol then relaxes it again on a coarser k-mesh, and its energy is corrected to the usual mesh by the change that r²SCAN shows between the two. In HSE06, where we tested it, that leaves an error of about 2 meV per atom in an insulator, and up to 20 in a metal. Where both functionals give a crystal no moments and a gap of over 0.15 eV, and r²SCAN shows that the coarser mesh displaces its structure, that is corrected in the same way.", "caveats": ["HSEsol keeps HSE06's screening length, which HSE06's authors chose partly by its agreement with 13 solids' measured band gaps."]}, "notes": ["HSEsol began from r²SCAN's result, and ran on a coarser k-mesh. Its energy is corrected to the usual mesh by the change that r²SCAN shows between the two, which in a metal leaves it uncertain by 5 to 20 meV per atom."], "structure": {"cell": {"a": 5.387, "b": 4.022, "c": 7.739}, "sites": [["Pd", "4c", 0.0412, 0.25, 0.2106], ["Pd", "4c", 0.1649, 0.25, 0.5666], ["Al", "4c", 0.1972, 0.25, 0.8943]], "relaxed_in": "HSEsol", "starting_structure": "a calculated one from the Materials Project", "before_relaxation": {"space_group": "Pnma", "cell": {"a": 5.42, "b": 4.072, "c": 7.813}, "sites": [["Pd", "4c", 0.0426, 0.25, 0.2118], ["Pd", "4c", 0.1658, 0.25, 0.5661], ["Al", "4c", 0.1946, 0.25, 0.8949]]}}, "values": {"volume_Å3_per_atom": 13.97, "density_g_per_cm3": 9.5, "formation_energy_eV_per_atom": -0.997, "band_gap_eV": 0.0, "magnetic_order": "none"}, "notes_on_the_results": {"notes": ["Relaxed Pd₂Al: space group Pnma, 12 atoms in the primitive cell, 13.97 Å³ per atom, 9.50 g/cm³", "Neighbours: Pd1 has 5 Al (2 at 2.52, 1 at 2.59 and 2 at 2.84 Å) and 8 Pd at 2.76 to 2.95 Å. Pd2 has 5 Al (2 at 2.52, 2 at 2.54 and 1 at 2.88 Å) and 8 Pd at 2.79 to 2.95 Å. Al has 10 Pd at 2.52 to 2.88 Å. The shortest Al–Al distance is 3.35 Å.", "Formation energy: −0.997 eV per atom, from fcc Pd (space group Fm-3m, ferromagnetic in the lowest state that our search found in HSEsol, unlike the real metal) and fcc Al (space group Fm-3m).", "Magnetism: no moments. No lower state with moments came from a search in r²SCAN, or from a start with high spins in HSEsol.", "r²SCAN had relaxed the crystal to 14.34 Å³ per atom.", "Band gap (HSEsol): none, so it is a metal."]}, "run_times": {"this_calculation": ["r²SCAN single point, 7 runs (12 atoms): from 5 s (90 k-points) to 27 s (504 k-points) on 4 vCPUs, summing to 95 s.", "r²SCAN relaxation (12 atoms, 240 k-points, 5 steps): 28 s on 4 vCPUs (Intel Xeon 6975P-C).", "HSEsol single point, 3 runs (12 atoms, 90 k-points): from 54 s to 3.7 min (spin-polarised) on 16 vCPUs (AMD EPYC), summing to 6.7 min.", "HSEsol relaxation (12 atoms, 90 k-points, 5 steps): 2.9 min on 16 vCPUs (AMD EPYC).", "Together these used 2.7 vCPU-hours."]}}